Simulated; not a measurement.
{"formula": "Tl2ScNpS4", "space_group": "P2/m", "property": "Bader charges", "method": {"name": "r²SCAN+rVV10, with Bader's analysis of the density", "program": "our DFT code", "known_error": "In our tests on over 100 crystals, our DFT code's and VASP's mean charges of an element differed by 0.01 e in the median, and by about 0.3 e at most, in perchlorates, where our DFT code's match a calculation with all the electrons."}, "notes": ["A Bader charge is not an oxidation state: in a salt it's usually smaller, and in an alloy it also counts how the atoms share the space.", "Our own script averages the atoms' charges, and gives any maximum of the density on a bond between two like atoms of a non-metal or metalloid to those atoms.", "The values leave out spin–orbit coupling.", "The remaining notes are on the crystal's structure and ground state.", "A partly filled 5f shell has several states in r²SCAN, and a calculation can end in one that is up to 0.1 eV per atom above the lowest, with another gap and another ranking of the magnetic orders.", "The ground state's moments on neptunium are the spins alone, without the orbital moments that spin–orbit coupling brings. The real moments on neptunium, and their order, may be quite different, or they may vanish.", "r²SCAN puts the filled 5f levels of neptunium too high and the empty ones too low, so the real gap may be much wider than r²SCAN's.", "With spin–orbit coupling a gap in r²SCAN+rVV10 is usually too narrow, so it needn't be nearer the real one than the gap without.", "r²SCAN+rVV10 can choose the wrong magnetic order, or give one to a crystal that really has none."], "structure": {"cell": {"a": 6.836, "b": 3.94, "c": 7.749, "beta": 106.95}, "sites": [["Tl", "1a", 0, 0, 0], ["Tl", "1e", 0.5, 0.5, 0], ["Sc", "1f", 0, 0.5, 0.5], ["Np", "1g", 0.5, 0, 0.5], ["S", "2m", 0.2153, 0, 0.6926], ["S", "2n", 0.249, 0.5, 0.3005]], "relaxed_in": "r²SCAN+rVV10", "starting_structure": "a calculated one from the Alexandria database"}, "values": {"mean_charges_e": {"Tl": 0.6, "Sc": 1.86, "Np": 1.86, "S": -1.23}, "mean_basin_volumes_Å3": {"Tl": 29.0, "Sc": 10.6, "Np": 20.4, "S": 27.7}}, "ground_state": {"method": "r²SCAN+rVV10", "program": "our DFT code", "energy_above_hull_meV_per_atom": 25, "magnetic_order": "antiferromagnetic"}, "run_times": {"this_property": ["Our DFT code, r²SCAN+rVV10 single point with Bader charges (16 atoms, 100 k-points, spin-polarised): 34 s on 16 vCPUs (AMD EPYC)."]}}